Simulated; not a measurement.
{"formula": "Ba5AuO", "space_group": "C2/c", "property": "electric field gradients and quadrupole couplings", "method": {"name": "r²SCAN", "program": "dft", "known_error": "These runs use the DFT code's usual PAW data, as the ground state did."}, "notes": ["The gradients are for atoms at rest. Vzz is the tensor's principal value of largest size. A coupling is the size of eQVzz/h, for the isotope's tabulated quadrupole moment Q (Stone, IAEA, INDC(NDS)-0833, 2021). A site's number counts its element's sites in the structure's order.", "Spin–orbit coupling is left out, which can move the gradients at and beside Au. In our tests it moved some heavy elements' by next to nothing, and Bi's in Bi₂Se₃ by over half.", "The gradients are those of the magnetic state, whose order, uneven filling of the orbitals or slight distortion can give a site a gradient or an asymmetry that the structure's symmetry forbids. Where it makes a site's atoms differ, the largest is given. An NQR line leaves out the hyperfine field of that order, which would split it."], "caution": "Some of these results are doubtful; see the notes after them.", "structure": {"cell": {"a": 12.233, "b": 11.428, "c": 12.099, "beta": 119.88}, "sites": [["Ba", "4e", 0, 0.6651, 0.25], ["Ba", "8f", 0.1012, 0.2867, 0.1615], ["Ba", "8f", 0.1637, 0.0338, 0.4314], ["Au", "4c", 0.25, 0.25, 0], ["O", "4e", 0, 0.1515, 0.25]], "relaxed_in": "r²SCAN", "starting_structure": "a calculated one from the Alexandria database"}, "values": {"sites": {"Ba1": {"Vzz_1e21_V_per_m2": -4.58, "asymmetry": 0.38, "isotope": "137Ba", "quadrupole_coupling_size_MHz": 26.1, "highest_NQR_line_MHz": 13.4}, "Ba2": {"Vzz_1e21_V_per_m2": -17.4, "asymmetry": 0.2, "isotope": "137Ba", "quadrupole_coupling_size_MHz": 99.0, "highest_NQR_line_MHz": 49.9}, "Ba3": {"Vzz_1e21_V_per_m2": -19.8, "asymmetry": 0.15, "isotope": "137Ba", "quadrupole_coupling_size_MHz": 113, "highest_NQR_line_MHz": 56.6}, "Au": {"Vzz_1e21_V_per_m2": 14.7, "asymmetry": 0.89, "Vzz_axis": "at 33° to its shortest bond (to Ba)", "isotope": "197Au", "quadrupole_coupling_size_MHz": 194, "highest_NQR_line_MHz": 109}, "O": {"Vzz_1e21_V_per_m2": 0.31, "asymmetry": 0.6, "isotope": "17O", "quadrupole_coupling_size_MHz": 0.192, "highest_NQR_line_MHz": 0.054}}}, "ground_state": {"method": "r²SCAN", "program": "dft", "energy_above_hull_meV_per_atom": null, "magnetic_order": "ferromagnetic", "kind_of_order_is_decided_in_this_method": false}, "notes_on_the_results": {"notes": ["The gradient at Au is less sure than the known error says. Those of linear gold(I) were 11 to 38% too small, and those of square-planar gold(III) up to 1.9 mm/s off, most of all where the measured one is near zero.", "At Ba1, Ba2, Ba3 and O, a coarser mesh of k-points may change the gradient by up to a quarter, or by 0.04 × 10²¹ V/m² where it is small.", "Where the asymmetry is near 1, Vzz's sign and axis say little.", "The remaining notes are on the crystal's structure and ground state.", "The magnetic order is undecided, since no order with opposed spins was tried. DFT often gives a metal weak moments that the real one lacks, so this one's may not be real.", "We don't give the energy above the hull, which is in doubt."]}, "run_times": {"this_property": ["r²SCAN single point with electric field gradients (14 atoms, 256 k-points, spin-polarised): 5.3 min on 16 vCPUs (Intel Xeon).", "r²SCAN single point with electric field gradients on a coarser k-mesh as a check (14 atoms, 128 k-points, spin-polarised): 3.3 min on 16 vCPUs (Intel Xeon).", "Together these used 2.3 vCPU-hours."]}}